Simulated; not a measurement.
{"formula": "SrLaPtAu", "space_group": "Amm2", "property": "plasma frequency and Fermi velocity", "method": {"name": "r²SCAN", "program": "The DFT code and BoltzTraP2 26.3.1", "known_error": "In our tests on 28 metals, its plasma frequencies missed the measured ones by 13% in the median and were mostly too high, most of all in the magnets Fe and FeSn, at 1.7 and 2.6 times the measured."}, "notes": ["BoltzTraP2 interpolated the bands from 318 irreducible k-points. The sums over the Fermi surface are at 300 K, without spin–orbit coupling. The plasma frequency is Drude's, unscreened. All electrons are taken to have one mean free path λ, which isn't calculated. Correlations that make electrons heavier are left out."], "values": {"plasma_frequency_eV": 4.04, "rms_fermi_velocity_1e5_m_per_s": 4.81, "resistivity_times_mean_free_path_1e-16_ohm_m2": 15.3, "lowest_plasma_frequency_eV": 3.46, "highest_plasma_frequency_eV": 4.47, "resistivity_times_mean_free_path_along_best_axis_1e-16_ohm_m2": 13.0, "resistivity_times_mean_free_path_along_worst_axis_1e-16_ohm_m2": 20.2}, "structure": {"cell": {"a": 4.504, "b": 4.108, "c": 11.68}, "sites": [["Sr", "2a", 0, 0, 0], ["La", "2b", 0.5, 0, 0.274], ["Pt", "2a", 0, 0, 0.7315], ["Au", "2b", 0.5, 0, 0.5614]], "relaxed_in": "r²SCAN", "starting_structure": "a calculated one from the Alexandria database"}, "ground_state": {"method": "r²SCAN", "program": "dft", "energy_above_hull_meV_per_atom": 72, "magnetic_order": "none"}, "notes_on_the_results": {"notes": ["The plasma frequency is 4.47 eV along a, 4.13 along b and 3.46 along c, with a root mean square of 4.04. On their own k-mesh, these sums have 0.73 states per eV and atom at the Fermi level.", "The resistivity times λ is 13.0 × 10⁻¹⁶ Ω m² along a, 14.4 along b and 20.2 along c, with a harmonic mean of 15.3."]}, "run_times": {"this_property": ["r²SCAN single point with band energies, 3 runs (4 atoms, 400 k-points): from 30 s (bands at 132 k-points) to 41 s (bands at 320 k-points) on 4 vCPUs (Intel Xeon), summing to 1.8 min.", "BoltzTraP2, band interpolation and Boltzmann transport, 2 runs (4 atoms, 4 bands): 4 s (132 irreducible k-points) and 5 s (318 irreducible k-points) on 4 vCPUs (Intel Xeon).", "Together these used 7.6 vCPU-minutes."]}}